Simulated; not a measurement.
{"formula": "Ta4Ir5", "space_group": "I4/mmm", "property": "orbital make-up of the electronic states", "method": {"name": "r²SCAN, with Löwdin's projections of the states", "program": "our DFT code", "known_error": "In our tests on 61 crystals, our DFT code and VASP agreed within 0.05 eV on a centre and 1 point on a share nine times in ten, but another choice of orbitals often changes a share by 10 to 60% of itself, and typically moves a centre by 0.1 eV, or by 0.3 for an early metal's d and 0.7 for a metal's p."}, "notes": ["Our DFT code projects the states on free atoms' orbitals, made orthogonal by Löwdin's method, and our own script averages over energy, so counts and shares are approximate.", "A shell's centre is the mean energy of the middle 80% of its filled states, over all its element's atoms, and its marks are the means around their 10% and 90% points. Its count includes its share of the bonds, so a formally empty shell has one too.", "Energies are from the Fermi level, and states are counted down to −12 eV, or −17 for Ta 5d. A shell may have gaps between its marks, so its centre is a mean and needn't be a level. Weight in a distant band can pull a mark far out, and the centre too.", "Densities of states are of both spins, and are converged to about 5%, except beside narrow peaks and in dips. Those at the Fermi level are averaged over about 0.1 eV, so beside a steep edge they take in its tail.", "The rest of the states lies in shells that aren't named, such as most elements' outer s, or in no orbital, as between the atoms. Most metals' empty p shells aren't projected on, so their neighbours' counts and shares take in part of that weight.", "These states are calculated without spin–orbit coupling, which would split Ir 5d and Ta 5d."], "values": {"filled_shells": {"Ta 5d": {"electrons_per_atom": 3.9, "centre_eV": -3.42, "lower_mark_eV": -6.4, "upper_mark_eV": -1.0}, "Ir 5d": {"electrons_per_atom": 7.9, "centre_eV": -4.01, "lower_mark_eV": -6.4, "upper_mark_eV": -1.7}}, "states_at_the_fermi_level_per_eV_per_atom": 0.61, "mean_states_per_eV_per_atom_in_ranges_from_the_fermi_level": {"−1.5 to 0 eV": 0.46, "−0.3 to 0 eV": 0.45, "0 to 0.3 eV": 0.76, "0 to 1.5 eV": 0.81}, "shares_at_the_fermi_level_percent": {"Ta 5d": 58, "Ir 5d": 35, "the rest": 7}, "states_at_the_fermi_level_per_eV_per_atom_of_its_element": {"Ta 5d": 0.8, "Ir 5d": 0.38}}, "structure": {"cell": {"a": 8.499, "c": 3.929}, "sites": [["Ta", "8i", 0.3146, 0, 0], ["Ir", "2a", 0, 0, 0], ["Ir", "8h", 0.3351, 0.3351, 0]], "relaxed_in": "r²SCAN", "starting_structure": "a calculated one from the Alexandria database"}, "ground_state": {"method": "r²SCAN", "program": "our DFT code", "energy_above_hull_meV_per_atom": 34, "magnetic_order": "none"}, "notes_on_the_results": {"notes": ["Within 1.5 eV of the Fermi level the density of states, per eV and atom and averaged over about 0.1 eV, is highest (1.07) at +0.50 eV. Within 1.5 eV of the Fermi level it is lowest (0.21) at −0.45 eV."]}, "run_times": {"this_property": ["Our DFT code, r²SCAN single point with density of states (9 atoms, 10×10×10 k-mesh, 18×18×18 k-mesh for the density of states): 30 s on 16 vCPUs (AMD EPYC)."]}}